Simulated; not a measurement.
{"formula": "K2ZnSn2Se6", "space_group": "P4/ncc", "property": "relaxed structure and formation energy", "method": {"name": "r²SCAN+rVV10", "program": "dft", "known_error": "On compounds with a large volume per atom in our tests, it missed measured formation enthalpies by 0.06 eV per atom and volumes by 1.7% on average. Its competing phases and elements may have used any of our builds. Put on one zero, their energies agreed within 0.13 meV per atom in nine of ten, but about one magnetic run in fifty ended in another state."}, "notes": ["A learned potential took the relaxation's first steps, and DFT finished it. No distortion of lower symmetry was looked for, except any that an order of spins or orbitals brings, so the crystal may be unstable against one.", "The values with spin–orbit coupling rest on a further run, with no atom moved. All the others leave it out.", "The hull is built from a list of measured and predicted phases of these elements, in the same method. Most of those were relaxed by a learned potential and then loosely by DFT, which in a few left the potential's cell as it was.", "A label such as K1 counts that element's sites, in the structure's order.", "The formation energy is relative to bcc K, hcp Zn, grey Sn and trigonal Se.", "Our list of phases has no other structure of this formula, so none was compared.", "The gap in r²SCAN+rVV10 is typically 20 to 30% too narrow, by our tests."], "structure": {"origin_choice": 2, "cell": {"a": 8.144, "c": 19.582}, "sites": [["K", "4c", 0.25, 0.25, 0.0242], ["K", "4c", 0.25, 0.25, 0.324], ["Zn", "4b", 0.75, 0.25, 0], ["Sn", "8e", 0.75, 0.25, 0.1613], ["Se", "8f", 0.0838, 0.9162, 0.25], ["Se", "16g", 0.0701, 0.5924, 0.0806]], "relaxed_in": "r²SCAN+rVV10", "before_relaxation": {"source": "a measured one from the Crystallography Open Database", "space_group": "P4/ncc", "origin_choice": 2, "cell": {"a": 8.151, "c": 19.57}, "sites": [["K", "4c", 0.25, 0.25, 0.0252], ["K", "4c", 0.25, 0.25, 0.3234], ["Zn", "4b", 0.75, 0.25, 0], ["Sn", "8e", 0.75, 0.25, 0.1617], ["Se", "8f", 0.0853, 0.9147, 0.25], ["Se", "16g", 0.0711, 0.5924, 0.0815]]}}, "values": {"formation_energy_eV_per_atom": -0.858, "energy_above_hull_meV_per_atom": 0, "cohesive_energy_eV_per_atom": 3.28, "band_gap_eV": 1.88, "gap_is_direct": false, "least_direct_gap_eV": 1.94, "density_g_per_cm3": 4.37, "volume_Å3_per_atom": 29.52, "magnetic_order": "none", "formation_energy_with_spin_orbit_eV_per_atom": -0.856, "band_gap_with_spin_orbit_eV": 1.83, "least_direct_gap_with_spin_orbit_eV": 1.83, "dimensions_of_bonding": 3, "is_polar": false, "nearest_neighbours_Å": {"Sn–Se": 2.51, "Zn–Se": 2.51, "K–Se": 3.34}, "neighbours": {"K1": "8 Se (4 at 3.34 and 4 at 3.56 Å)", "K2": "8 Se (4 at 3.36 and 4 at 3.45 Å)", "Zn": "4 Se at 2.51 Å [ZnSe₄ tetrahedron, angles 102 to 113°]", "Sn": "4 Se (2 at 2.51 and 2 at 2.59 Å) [SnSe₄ tetrahedron, angles 96 to 117°]", "Se1": "2 Sn at 2.59 Å (84° apart) and 2 K at 3.36 Å", "Se2": "1 Zn at 2.51 Å, 1 Sn at 2.51 Å (Zn–Se–Sn 78°) and 3 K (1 at 3.34, 1 at 3.45 and 1 at 3.56 Å)"}, "shortest_distances_of_other_pairs_Å": {"Zn–Sn": 3.16, "Sn–Sn": 3.48, "K–K": 3.92}, "lowest_mixture_of_other_formulas": [{"formula": "K2Sn2Se5", "space_group": "C2/c", "share_of_atoms": 0.818, "formation_energy_eV_per_atom": -0.865, "structure_is_from": "the Materials Project"}, {"formula": "ZnSe", "space_group": "F-43m", "share_of_atoms": 0.182, "formation_energy_eV_per_atom": -0.828, "structure_is_from": "the Materials Project"}], "energy_above_that_mixture_meV_per_atom": 0}, "measured": ["Measured at an unlisted temperature: a = 8.151 Å and c = 19.570 Å (Zhou et al., Dalton Transactions, 2016; COD 7038846). The relaxed volume is 0.1% smaller. In the measured cell, the relaxed fractional coordinates put every atom within 0.02 Å of its measured place.", "Measured on K2ZnSn2Se6 (tetragonal): band gap 1.71 eV.", "Measured on K2ZnSn2Se6 (tetragonal): density 4.366 g/cm³ (calculated from the unit cell, X-ray).", "Measured on K2ZnSn2Se6 (tetragonal): density 4.366 g/cm³ (X-ray density).", "Measured: volume 29.55 Å³/atom (293 K, diffraction)."], "notes_on_the_results": {"notes": ["Through its 4 Se, Zn shares edges with 2 Sn. Through its 4 Se, Sn shares edges with 1 Zn and 1 Sn. That count leaves out K.", "The relaxed crystal is itself among the listed phases, one from the Materials Project, and the Materials Project or the COD lists a sample in its space group.", "No moments survive from a start with parallel spins.", "The band gap is indirect, from a point near k = (0.23, 0.23, 0) to Γ. At their nearest, the two edges' k-points lie 0.25 Å⁻¹ apart. The least direct gap lies at Γ. Here k is in the reciprocal axes of the conventional cell."]}, "run_times": {"relaxation_and_ground_state": ["The learned potential PET-MAD, first guess at the structure, which DFT may not use (44 atoms): 12 s on 4 vCPUs (Intel Xeon).", "r²SCAN+rVV10 single point, 2 runs (44 atoms): 32 s (32 k-points) and 43 s (8 k-points, spin-polarised) on 16 vCPUs.", "r²SCAN+rVV10 single point (44 atoms, 9 k-points): 22 s on 4 vCPUs (AMD EPYC).", "r²SCAN+rVV10 relaxation (44 atoms, 8 k-points, 6 steps): 42 s on 16 vCPUs (Intel Xeon).", "r²SCAN+rVV10 single point with band energies, 2 runs (44 atoms, 8 k-points): 36 s (bands at 34 k-points) and 43 s (bands at 47 k-points) on 16 vCPUs.", "r²SCAN+rVV10+SOC single point with band energies, 2 runs (44 atoms, 9 k-points, bands at 11 k-points): 81 s to 2.4 min each on 16 vCPUs (Intel Xeon).", "Together these used 1.9 vCPU-hours."]}}